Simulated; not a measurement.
{"formula": "Ca5Al2P6", "space_group": "Pbam", "property": "point defect", "of": {"defect": "Al vacancy"}, "method": {"name": "r²SCAN supercell at one k-point, searched from several starting structures in PBEsol, corrected for its size, and set against HSE06's band edges", "program": "VASP 6.6.1, with our DFT code for the band edges and the permittivity, and pydefect 0.10.1 for the correction"}, "notes": ["Charges from +3 to −1 were calculated, in a supercell of 78 atoms whose images lie 11.1 Å apart. There, at one mean-value k-point, away from Γ, VASP relaxed 20 defect structures with PBEsol, and then, with r²SCAN, the best at each charge that the defect held. A relaxation stops, often at its first step in the second functional, once it is predicted to gain under 4 meV more in the first or 8 meV in the second, and that gain is counted. One that runs out of steps may have up to 50 meV left. The size correction (after Kumagai and Oba) uses a static permittivity of 14.8 to 16.6 by axis.", "Only the nearest neighbours are listed, so longer bonds may be left out."], "caution": "Some of these results are doubtful; see the notes after them.", "values": {"host_band_gap_eV": 1.19, "stable_charges": null, "transition_levels": [{"charges": "+1/-1", "above_valence_band_eV": null, "below_conduction_band_eV": null}], "formation_energy_with_fermi_level_at_valence_band_top_eV": {"+3": 2.31, "+2": 2.38, "+1": 2.08, "-1": 3.18}, "formation_energy_with_fermi_level_in_mid_gap_eV": null, "growth_for_these_energies": {"favours_the_defect": "most", "chemical_potentials_from_elements_at_0_K_eV": {"Al": -1.32}, "in_equilibrium_with": ["the phases into which the crystal would decompose, in its place", "solid CaP from the Materials Project", "solid Ca₃Al₂P₄ from the Materials Project", "solid Ca₅P₈ from the Materials Project"]}, "opposite_growth": {"chemical_potentials_from_elements_at_0_K_eV": {"Al": -1.24}, "in_equilibrium_with": ["the phases into which the crystal would decompose, in its place", "solid CaP from the Materials Project", "solid Ca₃AlP₃ (structure by analogy)"], "adds_to_formation_energy_eV": 0.08}}, "structure": {"cell": {"a": 11.111, "b": 12.765, "c": 4.026}, "sites": [["Ca", "2a", 0, 0, 0], ["Ca", "4g", 0.0891, 0.2536, 0], ["Ca", "4g", 0.1782, 0.5101, 0], ["Al", "4h", 0.1707, 0.7115, 0.5], ["P", "4g", 0.1592, 0.8134, 0], ["P", "4h", 0.0139, 0.4121, 0.5], ["P", "4h", 0.1594, 0.1008, 0.5]], "relaxed_in": "r²SCAN", "starting_structure": "a calculated one from the Alexandria database"}, "ground_state": {"method": "r²SCAN", "program": "our DFT code", "energy_above_hull_meV_per_atom": 12, "magnetic_order": "none"}, "notes_on_the_results": {"notes": ["Aligned by the mean electrostatic potential, HSE06's valence-band top lies 0.26 eV below r²SCAN's, and its conduction-band bottom 0.13 eV above r²SCAN's, whose gap is 0.81 eV with the supercell's settings. Unless it is said below, a deep level stays put while those edges move, so its depth changes by that edge's shift.", "At a charge of +1, one P atom nearby moves 1.9 Å, into the empty site, and then has 2 P at 2.30 Å. At a charge of −1, its 4 nearest P (at first 2.36 to 2.59 Å away) move by up to 0.3 Å outwards and 0.6 Å inwards, and two P have formed a bond of 2.33 Å.", "At a charge of +3 it or the atoms near it can rearrange, but the best such structure that was found misses being stable by 0.23 eV where it comes nearest: one P atom nearby moves 2.3 Å, into the empty site, and then has 3 P at 2.28 to 2.35 Å.", "These energies put the crystal 12 meV per atom above its competing phases of other formulas, which is within the functional's error, so it is taken as level with them, which narrows the chemical potentials' range or fixes them.", "The following capture's numbers are only for information, and aren't settled, since one of its two states is never stable. At a charge of 0 the defect can capture an electron from the conduction-band bottom, which frees 0.83 eV. The atoms then move, by 4.1 amu^½ Å in mass-weighted distance, and give 0.49 eV to phonons, so the emission peaks at 0.34 eV. Of that relaxation, 0.09 eV is the correction for the cell's size, mostly for the ions' polarisation beyond it. The motion and its forces are only those within the cell. By the forces that set off that motion, the phonons' mean energy is 22 meV, and so the Huang–Rhys factor is 22. That makes the band 0.25 eV wide at half its height in the cold, and 0.38 eV at 300 K. The two states' parabolas cross 0.06 eV up, which is the classical barrier to capture without light. Any error in HSE06's gap passes into these energies. This capture is at the level (0/−1), 0.36 eV above the valence-band top and 0.83 eV below the conduction-band bottom. That isn't among the levels above, since the state at a charge of 0 misses being stable by 0.19 eV where it comes nearest. In that state the hole traps itself. It is shared by two P, which close from 3.83 to 3.29 Å and hold 34% and 29% of its orbital.", "A separate search, for the crystal's doping limits, found this defect lower, with a formation energy at the valence-band top of 3.71 eV at a charge of −2 and 4.11 eV at −3. So which charges are stable isn't settled, nor is any level or energy that this undercuts.", "These numbers aren't settled, and are only for information. The charges that came out stable are +1 and −1. Counted from the valence-band top, the runs put the level (+1/−1) at 0.55 eV. In mid-gap the formation energy came out at 2.58 eV.", "With the Fermi level at the valence-band top, the formation energy is 2.82 eV at a charge of 0. By these runs that charge is never stable.", "The remaining notes are on the crystal's structure and ground state.", "At its size, the gap in r²SCAN is typically 20 to 40% too narrow, by our tests, and can be under half the real one."], "on_the_method": {"known_error": "This sort of defect wasn't checked systematically, but donors' levels deeper than 0.1 eV were 0.4 eV from measured ones on average, and anion vacancies' 0.6 eV; formation energies were 0.5 eV off for Schottky and Frenkel pairs, nearly all in halides, and a like calculation of neutral oxygen vacancies was 0.8 eV off."}}, "run_times": {"this_property": ["Our DFT code, r²SCAN single point (26 atoms, 20 k-points): 8 s on 4 vCPUs (AMD EPYC).", "Our DFT code, HSE06 single point with band energies (26 atoms, 32 k-points, bands at 2 k-points): 3.2 min on 32 vCPUs (AMD EPYC).", "Our DFT code, r²SCAN single point with band energies (26 atoms, 63 k-points, bands at 4 k-points): 7 s on 16 vCPUs (AMD EPYC).", "Our DFT code, r²SCAN DFPT Γ-point phonons, permittivity and Born charges with their ground state (26 atoms, 48 k-points, 144-point k-mesh for the density and further k-points of its own for the field's response): 5.3 min on 16 vCPUs (AMD EPYC).", "pydefect, finite-size charge corrections, 33 runs: 2 to 4 s each on 4 vCPUs, summing to 80 s.", "Its runs, timed or not, include those on the perfect crystal, and any on an element, but not those behind its hull of competing phases."]}}